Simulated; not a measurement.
{"formula": "MgZr3N", "space_group": "Pm-3m", "property": "surface energy and work function", "of": {"face": "(1 0 0)", "terminations": ["Zr2N, with MgZr at 2.26 Å beneath it as cut", "MgZr, with Zr2N at 2.26 Å beneath it as cut"]}, "method": {"name": "r²SCAN on a slab", "program": "dft", "known_error": "In our r²SCAN tests, work functions were 0.2 eV too low on average and up to 0.7 (37 faces of 16 crystals), and five elements' mean surface energies within 21% of measurement; compounds' are untested."}, "notes": ["The surface stress is rough: in our test on one face of a metal, it went from 0.8 to 1.9 N/m with the mesh and the thickness.", "The cut breaks 19.6 Mg–Zr (3.19 Å), 19.6 Zr–Zr (3.19 Å) and 4.9 Zr–N (2.26 Å) bonds per nm², for the two new faces together.", "The slab's two sides differ, so its energy and stress are their means, and any pair of numbers is in the order of the terminations.", "The slab is bare and stoichiometric. A learned potential (PET-OMat) chose its cut and starting positions, from which r²SCAN relaxed it, with its middle held. A reconstruction may have been missed, and no other thickness was tried."], "structure": {"cell": {"a": 4.518}, "sites": [["Mg", "1a", 0, 0, 0], ["Zr", "3c", 0, 0.5, 0.5], ["N", "1b", 0.5, 0.5, 0.5]], "relaxed_in": "r²SCAN", "starting_structure": "a calculated one, made by putting other elements into a structure from the Materials Project or the Crystallography Open Database and relaxing it with the learned potential PET-OMat", "slab": {"atoms": 15, "thickness_A": 13.6, "surface_cell": {"a": 4.52, "b": 4.52, "gamma": 90.0}}}, "values": {"mean_surface_energy_J_per_m2": 1.63, "work_function_eV": [3.34, 2.9], "mean_tensile_surface_stress_averaged_over_directions_N_per_m": 2.1, "outer_atoms_move_out_from_slab_middle_A": [{"Zr": -0.05, "N": 0.15}, {"Mg": -0.07, "Zr": -0.14}]}, "ground_state": {"method": "r²SCAN", "program": "dft", "energy_above_hull_meV_per_atom": 34, "magnetic_order": "none"}, "run_times": {"this_property": ["The learned potential PET-OMat, first guess at the structure, which DFT may not use (5 atoms): 11 s on 4 vCPUs (AMD EPYC).", "The learned potential PET-OMat, screening and relaxations of candidate slabs, 3 runs (at most 112 atoms): from 31 s (1 face) to 95 s (7 faces) on 16 vCPUs, summing to 2.8 min.", "r²SCAN relaxation in a fixed cell (15 atoms, 64 k-points, cell with vacuum, 5 steps): 24 s on 4 vCPUs (Intel Xeon 6975P-C).", "r²SCAN single point, 3 runs: from 8 s (5 atoms, 2,160 k-points) to 2.3 min (10 atoms, 1,125 k-points) on 4 vCPUs, summing to 3.3 min.", "r²SCAN single point (10 atoms, 1,134 k-points): 38 s on 16 vCPUs (Intel Xeon).", "r²SCAN relaxation in a fixed cell, 4 runs (cell with vacuum): from 22 s (30 atoms, 36 k-points, 5 steps) to 82 s (60 atoms, 24 k-points, 5 steps) on 16 vCPUs (AMD EPYC), summing to 3.2 min.", "r²SCAN single point, 4 runs (cell with vacuum): from 27 s (30 atoms, 81 k-points) to 70 s (60 atoms, 45 k-points) on 16 vCPUs (AMD EPYC), summing to 3.0 min.", "r²SCAN single point, 2 runs (5 atoms): 26 s (2,025 k-points) and 27 s (2,268 k-points) on 4 vCPUs (AMD EPYC).", "Together these used 2.9 vCPU-hours.", "These runs were for 5 cuts of its faces together."]}}